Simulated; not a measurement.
{"formula": "HfZrO4", "space_group": "P2_1", "property": "point defect", "of": {"defect": "Al on Zr's site"}, "method": {"name": "HSE06 supercell at one k-point, with the atoms relaxed from where r²SCAN left them after a search in PBEsol, and corrected for its size, with r²SCAN's changes of energy in a larger supercell of 192 atoms", "program": "VASP 6.6.1, with our DFT code for the band gap and the permittivities, and pydefect 0.10.1 for the correction", "known_error": "Only two deep acceptors' levels were checked, which were 0.06 and 0.13 eV deeper than measured; those tests had no larger supercell and no relaxation in the hybrid."}, "notes": ["Charges from +1 to −1 were calculated, in a supercell of 96 atoms whose images lie 10.5 Å apart. There, at one mean-value k-point, away from Γ, VASP relaxed 24 defect structures with PBEsol, and then, with r²SCAN, the best at each charge that the defect held. A relaxation stops, often at its first step in the second functional, once it is predicted to gain under 4 meV more in the first or 8 meV in the second, and that gain is counted. One that runs out of steps may have up to 50 meV left. The size correction (after Kumagai and Oba) uses a static permittivity of 20 to 26 by axis.", "This Al has no valence electron left to give once the defect's charge is −1, so at +1 the further holes are on the host's atoms, some of which may have formed a new bond. Only the nearest neighbours are listed, so longer bonds may be left out.", "The remaining notes are on the crystal's structure and ground state.", "The gap in r²SCAN is typically 20 to 30% too narrow, by our tests."], "caution": "Some of these results are doubtful; see the notes after them.", "structure": {"cell": {"a": 5.051, "b": 5.078, "c": 5.267, "beta": 90.03}, "sites": [["Hf", "2a", 0.2324, 0, 0.032], ["Zr", "2a", 0.2341, 0.5011, 0.4687], ["O", "2a", 0.0367, 0.2498, 0.7327], ["O", "2a", 0.0386, 0.7501, 0.7709], ["O", "2a", 0.428, 0.1387, 0.3662], ["O", "2a", 0.4338, 0.6433, 0.133]], "relaxed_in": "r²SCAN", "starting_structure": "an ordered model of a disordered alloy, made by putting other elements into a structure from the Materials Project or the Crystallography Open Database and relaxing it with the learned potential PET-OMat"}, "values": {"host_band_gap_eV": 5.74, "stable_charges": [1, -1], "transition_levels": [{"charges": "+1/-1", "above_valence_band_eV": 1.33, "below_conduction_band_eV": 4.41}]}, "ground_state": {"method": "r²SCAN", "program": "our DFT code", "energy_above_hull_meV_per_atom": 19, "magnetic_order": "none"}, "notes_on_the_results": {"notes": ["VASP then relaxed the perfect cell and three of the defect's structures in HSE06, on the same lattice. The perfect cell's atoms moved by up to 0.03 Å, which gained 0.05 eV, and the defect's structures were given the same moves beforehand. The valence-band top is the perfect cell's highest level, moved by r²SCAN's step from its k-point to the true top. The gap of 5.74 eV is HSE06's by our DFT code on r²SCAN's structure, plus the 0.03 eV by which relaxing widened it at the cell's k-point. These values leave out spin–orbit coupling, which narrows the ground state's gap by 0.03 eV.", "With r²SCAN, VASP also relaxed the states that are stable or nearly so in a larger supercell, of 192 atoms whose images lie 14.3 Å apart, and corrected them likewise. That changed their energies by 0.00 eV at +1, +0.02 eV at 0 and +0.03 eV at −1. HSE06 wasn't run in that cell, and its energies at those charges are given the same changes.", "As the Fermi level rises through the gap, the defect's charge goes from +1 to −1. (+1/−1) lies 1.33 eV above the valence-band top and 4.41 eV below the conduction-band bottom. It takes more than one electron at once (negative U), and there the charge 0 lies 0.30 eV higher.", "Counting from the valence-band top, the study from r²SCAN's energies, in HSE06's gap of 5.71 eV on r²SCAN's structure, has (+1/−1) at 1.17 eV.", "At a charge of −1, it has 6 O at 1.90 to 2.16 Å, where Zr had 7 O at 2.04 to 2.28 Å, and lies 0.3 Å off the site. At a charge of +1, it has 6 O at 1.83 to 2.28 Å, where Zr had 7 O at 2.04 to 2.28 Å, and lies 0.5 Å off the site, and one O atom has moved 1.1 Å off its site.", "The defect's own relaxation in HSE06 gained 0.04 eV at +1, 0.04 eV at 0 and 0.01 eV at −1.", "The following capture's numbers are only for information, and aren't settled, since one of its two states isn't counted as stable. At a charge of 0 the defect can capture an electron from the conduction-band bottom, which frees 4.71 eV. The atoms then move, by 3.0 amu^½ Å in mass-weighted distance, and give 1.51 eV to phonons, so the emission peaks at 3.20 eV. Of that relaxation, 0.34 eV is the correction for the cell's size, mostly for the ions' polarisation beyond it. The motion and its forces are only those within the cell. By the forces that set off that motion, the phonons' mean energy is 52 meV, and so the Huang–Rhys factor is 29. That makes the band 0.66 eV wide at half its height in the cold, and 0.76 eV at 300 K. The two states' parabolas cross 1.7 eV up, which is the classical barrier to capture without light. Any error in HSE06's gap passes into these energies. This capture is at the level (0/−1), 1.03 eV above the valence-band top and 4.71 eV below the conduction-band bottom. That isn't among the levels above, since the state at a charge of 0 misses being stable by 0.30 eV where it comes nearest. In that state, with one unpaired electron and 71% of the atoms' spin on one O, it has 6 O at 1.91 to 2.00 Å, where Zr had 7 O at 2.04 to 2.28 Å, and lies 0.3 Å off the site.", "HSE06 often makes so wide a gap too narrow, by a few tenths of an eV or, in the widest, by over 2 eV, so levels may lie further from one edge or both than is given, and one just inside the true gap may be missed."]}, "run_times": {"this_property": ["Our DFT code, r²SCAN single point (12 atoms, 90 k-points): 17 s on 4 vCPUs (Intel Xeon Platinum 8488C).", "Our DFT code, HSE06 single point with band energies (12 atoms, 36 k-points, bands at 9 k-points): 2.0 min on 16 vCPUs (AMD EPYC).", "Our DFT code, r²SCAN single point with band energies (12 atoms, 128 k-points, bands at 4 k-points): 21 s on 4 vCPUs (Intel Xeon).", "Our DFT code, r²SCAN DFPT Γ-point phonons, permittivity and Born charges with their ground state (12 atoms, 90 k-points, 90-point k-mesh for the density and further k-points of its own for the field's response): 1.8 min on 4 vCPUs (Intel Xeon 6975P-C).", "pydefect, finite-size charge corrections, 29 runs: 2 to 3 s each on 4 vCPUs (AMD EPYC), summing to 67 s.", "Its runs, timed or not, include those on the perfect crystal, and the semilocal search for the defect's structures."]}}